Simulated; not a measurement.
{"formula": "TiN", "space_group": "Fm-3m", "property": "sound speeds, the Debye temperature, and rough estimates of the thermal conductivity", "method": {"name": "Christoffel's equation for sound, starting from the crystal as relaxed in LDA", "program": "dft", "run_in": "LDA", "by_quantity": ["Debye temperature, longitudinal speed of sound, transverse speed of sound: LDA, from the elastic constants"], "in_general": "The elastic constants, from strained cells in the ground state's own method, give the speeds and the Debye temperature. Cahill's model gives the conductivity of a glass, and Slack's formula a rough one for the crystal, with no scattering calculated and the anharmonicity guessed from Poisson's ratio. In our test on 51 measured crystals, with r²SCAN's elastic constants, Slack's was typically off by a factor of 2.6, either way. The ground state's own program gives the stresses. Our own scripts fit the elastic constants to them, and apply the published formulas."}, "values": {"longitudinal_sound_speed_of_a_polycrystal_in_km/s": 10.35, "shear_sound_speed_of_a_polycrystal_in_km/s": 6.14, "Debye_mean_of_the_sound_speeds_in_km/s": 6.77, "highest_sound_speed_in_any_direction_in_km/s": 11.09, "lowest_sound_speed_in_any_direction_in_km/s": 5.61, "acoustic_impedance_of_a_polycrystal_in_MRayl": 58.6, "Debye_temperature_from_the_elastic_constants_in_K": 966, "least_lattice_thermal_conductivity_at_300_K_by_Cahill's_model_in_W/(m_K)": 1.74, "lattice_thermal_conductivity_at_300_K_by_Slack's_formula_in_W/(m_K)": null}, "structure": {"cell": {"a": 4.172}, "sites": [["Ti", "4a", 0, 0, 0], ["N", "4b", 0.5, 0.5, 0.5]], "relaxed_in": "LDA", "starting_structure": "a measured one from the Crystallography Open Database"}, "notes_on_the_results": {"notes": ["Sound, from the elastic constants by the DFT code's LDA: in a polycrystal 10.35 km/s lengthwise and 6.14 in shear, from a bulk modulus of 322 GPa, a shear modulus of 214 GPa and a density of 5.66 g/cm³. Its acoustic impedance is 58.6 MRayl.", "The three waves' speeds in km/s are 11.09, 5.61 and 5.61 along a. Over all directions they range from 5.61 to 11.09.", "Debye temperature: 966 K, from a mean speed of 6.77 km/s, which is over the single crystal's directions and weights the slowest waves most.", "Cahill's model gives 1.74 W/(m K) at 300 K for the conductivity that its lattice would have as a glass, which is roughly the least that it could have.", "In LDA it is a metal, whose electrons carry and scatter heat, so Slack's estimate is left out."]}, "run_times": {"this_calculation": ["LDA relaxation in a fixed cell for the elastic constants, 2 runs (2 atoms, 28×28×28 k-mesh, 1 step): 3 to 4 s each on 16 vCPUs (Intel Xeon)."]}}